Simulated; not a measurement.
{"subject": "4H-SiC with Sb on 1.56% of the C sites (7.6×10²⁰ cm⁻³)", "series": ["Dopants on 1.56% of the C sites of 4H-SiC (7.6×10²⁰ cm⁻³)", "Sb on C in 4H-SiC"], "host": {"name": "4H-SiC", "space_group": "P6_3mc", "conventional_vectors_ang": {"a": [1.539, -2.665, 0.0], "b": [-3.078, 0.0, 0.0], "c": [0.0, 0.0, -10.077]}, "about": "Its lattice was relaxed beforehand in our DFT code, with r²SCAN.", "conduction_edge_at": "M", "valence_edge_at": "Γ"}, "cell": {"about": "One neutral dopant in a periodic cell with the undoped lattice, so the dopants form an ordered array, all of them substitutional, with no pairs, clusters or compensating defects. It doesn't show whether so much can be dissolved, or how much of it would be active in a real sample. In particular, one neutral dopant can't form a negative DX centre by taking another's electron.", "formula": "Si64C63Sb", "nearest_dopants_apart_ang": 10.1, "vectors_ang": [[0.0, 0.0, 10.077], [12.311, 0.0, 0.0], [-6.156, 10.662, 0.0]]}, "structure": {"method": "r²SCAN in VASP 6.6.1 (our patched build), on a k-mesh of 3×3×3, through Γ, with our own optimiser. PBEsol first relaxed 12 starts with no symmetry in a cell of 72 atoms: the dopant on each of the 2 distinct sites, and on the best one or two, with its neighbours moved out or in, with a bond broken in either of two ways, and shaken. r²SCAN then relaxed the lowest few there, each with the symmetry that it nearly had, and the best once more with no symmetry and a bond stretched. The lowest, and up to three others that might be lower at this concentration, were then relaxed in this cell. A form with less symmetry is taken only if it's lower by about 0.03 eV. In r²SCAN, a dopant whose valence differs from the replaced atom's began with a moment, and unless one is given lost it, or was lower without it. A hybrid's own relaxation, which wasn't run, might trap a carrier that this leaves free.", "site": "C 2b, beside 4 Si (hexagonal)", "point_group": "3m", "keeps_the_site's_symmetry": true, "dopant's_move_ang": 0.01, "bonds_ang": ["Si 2.310", "Si 2.310", "Si 2.310", "Si 2.321"], "the_replaced_atom's_bonds_ang": ["Si 1.883", "Si 1.883", "Si 1.883", "Si 1.895"], "atoms_near_the_dopant_ang": ["Sb 0.000 0.000 0.000", "Si 1.888 1.090 0.767", "Si -1.888 1.090 0.767", "Si 0.000 -2.179 0.767", "Si 0.000 0.000 -2.321", "C -1.583 2.743 -0.012", "C 1.584 -2.742 -0.012", "C 3.167 -0.001 -0.012", "C 1.583 2.743 -0.012", "C -3.167 -0.001 -0.012", "C -1.584 -2.742 -0.012", "C 1.588 0.917 2.591", "C -1.588 0.917 2.591", "C 0.000 -1.833 2.591", "C 1.588 0.917 -2.621", "C -1.588 0.917 -2.621", "C 0.000 -1.833 -2.621", "Si 1.553 -0.896 3.142", "Si 0.000 1.793 3.142", "Si -1.553 -0.896 3.142", "Si 0.000 3.569 0.620", "Si 3.090 -1.784 0.620", "Si -3.091 -1.784 0.620", "Si -1.551 2.674 -1.914", "Si 1.540 -2.681 -1.914", "Si 3.092 0.006 -1.914", "Si 1.551 2.674 -1.914", "Si -3.092 0.006 -1.914", "Si -1.540 -2.681 -1.914"], "other_forms": [{"energy_over_it_eV": 0.04, "site": "C 2a, beside 4 Si (quasi-cubic)", "point_group": "3m", "keeps_the_site's_symmetry": true, "dopant's_move_ang": 0.04, "bonds_ang": ["Si 2.316", "Si 2.316", "Si 2.316", "Si 2.316"]}], "notes": ["Another site or form lies close, and the other methods might prefer it."]}, "lattice_strain": {"method": "r²SCAN in VASP 6.6.1 (our patched build): the doped cell's stress, less the undoped cell's and corrected for the plane waves' cutoff and the forces left on its atoms, over the host's stiffness. This is the strain that would free the cell, to first order, averaged over the dopant's orientations. It includes the free carriers' own effect. The bands below are at the undoped lattice, and the gap's further change is the undoped host's under this strain, in r²SCAN.", "known_error": "Against measured lattices, for 17 dopants in Si, Ge, diamond, GaAs, GaSb and two oxides, the median error in the strain over the dopants' density was 0.25 Å³, or 9%, with every sign right, which passed our check. In those oxides, Nb's in SrTiO₃ was 1% too large, and Sn's in In₂O₃ 37% too small. It has no layered host.", "mean_linear_strain_percent": 0.582, "by_axis_percent": {"across c": 0.575, "along c": 0.596}, "linear_strain_over_the_dopants'_density_ang3": 7.7, "gap's_further_change_eV": -0.009}, "bands": {"method": "Each method is a self-consistent run in VASP 6.6.1 (our patched build) on the structure above, with a Gaussian smearing of 0.08 eV and no spin–orbit coupling. Our own script unfolds its orbitals by projecting them on the host's Bloch states. A doped cell's band edge is where most of the weight of the host's edge state has gone, so the dopant's own states may lie in the gap beyond it. Where the dopant splits degenerate states, an edge or valley is the mean of those that fold onto one k-point of the cell. Changes are from the same cell with no dopant, and an edge's own shift is against the mean potential at the cores of the host's atoms beyond the dopant's neighbours. A share on an atom is that of the weight within all the atoms' spheres. Carriers count as free where over half of their orbital (or 35%, if that gives a whole number of them) lies on the host's few states nearest the edge, or nearly all on its nearest dozen, and the edge itself holds some. Two filled orbitals that share one such state evenly count as one. The plane waves reach 430 eV, with the PAW files C_GW, Sb_GW and Si_GW. The undoped host's Fermi surface for that many carriers comes from fine k-meshes of its primitive cell, in the same method, at 0 K, and gives the rigid bands' values. The unfolded band's shift and slope at 2 pairs of k-points then give the values with the dopant, and those with the same carriers in a uniform background in its place. Those points lie away from the array's Bragg planes, on HSE06's surface for the nearest of 0.5, 1, 2 or 3 carriers in the cell. An ordered array also slows an orbital just by mixing in the host's states that it folds nearby, as a random alloy wouldn't. So the slope is divided by that which the same mixture of up to 14 of the nearest would have in the rigid bands. The Fermi level and the edges keep the array's repulsion between those states, except among nearly level ones, whose mean is taken. The optical mass is ne²/ε₀ωp², with ωp unscreened, so a measured plasma edge lies lower by about √ε∞. It has no enhancement by phonons. None of these functionals has the carriers' dynamical screening, which narrows a real doped crystal's gap, and only the hybrid has part of their exchange. The array folds host states near the conduction edge onto each other, and the dopant's self-consistent potential mixes them. The scattering potential is the root-mean-square matrix element between those that first become nearly level, about 0.00 eV from the edge and 1.18 Å⁻¹ apart, times the cell's volume. Where a second band is nearly level at the same wavevector, the mean includes the element with it too, which may be zero by symmetry. In the Born approximation the rate of scattering between them goes as its square. It isn't a mobility, and says nothing of scattering between other states. It's left out where the dopant mixes them strongly with further levels. Levels are from the doped cell's valence edge, and their ranges are over the k-points that were run. The dopant's own are the states with over a quarter of their weight on it, within the energies that were looked at. For these levels, an edge that isn't well defined is taken as the undoped cell's, aligned by the potential at the cores, or, in a cell with no free carriers or partly filled band, as its lowest empty level, if that is higher.", "known_error": "The masses missed our check against measured plasma energies: for 10 pairs of host and dopant, HSE06's median error was 32%, and the meta-GGAs' 19 to 34%. In HSE06, Mo in In₂O₃ got no mass, and counts as a miss. P in Ge was within 1%, Sn in In₂O₃ about 10% too light, C in GaAs 45% too heavy, and Nb in SrTiO₃ 65% too light. Two labs' masses for Al in ZnO themselves differ by a factor of 1.8. The rise of the absorption edge, or of the Fermi level over the valence edge, missed our check: for 10 donors in oxides and GaN, HSE06's was always above the measured one, by a median of 0.24 eV, or 82%, and the meta-GGAs' by 0.23 to 0.29 eV. It had the right order in 39 of the 41 pairs of one lab's samples that differ by over 0.05 eV. The gap's narrowing by carriers missed our check: for Si in β-Ga₂O₃ and Zn in GaAs, HSE06 gave only about 12% of that inferred from measurements, and the meta-GGAs about 5%. In our tests on F in ZnO and Al in Si, a cutoff of 620 eV with finer grids moved the meta-GGAs' change of gap, Fermi level and mass by at most 1%. For Al in 54 atoms of Si, a finer k-mesh moved HSE06's by 3%, 1% and under 1%. The array's shape matters. For 147 dopants in two shapes of cell, scaled to one concentration, r²SCAN's change of gap differed by a median of 0.012 eV (28% of it), and for one in ten by over 0.04 eV, or more than its own size. Between two shapes of cell, for 120 donors and acceptors in r²SCAN, the dopant's effect on the Fermi level differed by a median of 0.006 eV (2% of its depth), and for one in ten by over 0.04 eV (9%). Its effect on the mass differed by under 4% of the mass for nine in ten.", "HSE06, a screened hybrid": {"k_mesh": "2×2×2, shifted off Γ", "spin": "It was run without spin.", "outcome": "Each dopant gives 1 free electron to the host's conduction band, or 7.6×10²⁰ cm⁻³.", "undoped_gap_eV": 3.136, "conduction_edge": {"shift_eV": -0.109, "weight_kept_percent": 89, "on_the_dopant_percent": 2.8, "split_between": [{"shift_eV": -0.424, "weight_percent": 23}, {"shift_eV": -0.07, "weight_percent": 8}, {"shift_eV": 0.001, "weight_percent": 66}]}, "valence_edge": {"note": "It isn't well defined, since the dopant spreads its weight over levels that lie well apart.", "split_between": [{"shift_eV": -0.205, "weight_percent": 53}, {"shift_eV": 0.34, "weight_percent": 43}]}, "free_electrons": {"with_the_dopant": {"fermi_level_above_the_conduction_edge_eV": 0.304, "optical_mass_in_electron_masses": 0.414, "unscreened_plasma_energy_eV": 1.59}, "undoped_in_a_uniform_background": {"gap_change_eV": -0.026, "fermi_level_above_the_conduction_edge_eV": 0.291, "optical_mass_in_electron_masses": 0.407, "unscreened_plasma_energy_eV": 1.6}, "undoped_with_rigid_bands": {"fermi_level_above_the_conduction_edge_eV": 0.288, "optical_mass_in_electron_masses": 0.411, "optical_mass_by_axis": {"across c": 0.364, "along c": 0.557}, "unscreened_plasma_energy_eV": 1.59, "states_at_the_fermi_level_per_eV_cm3": 5.6e+21}}, "band_at_the_fermi_surface": {"slope_over_the_undoped_band's": 0.99, "at_each_pair_of_k_points": [1.01, 0.98], "with_only_the_seven_nearest_put_down_to_the_array": 0.99, "with_the_array's_own_slowing": 0.99, "weight_kept_percent": 95, "on_the_dopant_percent": 3.2, "mostly_in_its_shell": "p", "on_the_replaced_atom_when_undoped_percent": 0.3}, "impurity_bands_in_the_gap": [{"mean_eV": 0.23, "range_eV": [0.21, 0.34], "filled_percent": 100, "on_the_dopant_percent": 27, "on_its_neighbours_percent": 10, "can_hold_electrons": 2}], "dopant's_own_levels": [{"shell": "p", "range_at_its_few_k_points_eV": [-0.27, -0.09], "on_the_dopant_percent": 28}, {"shell": "p", "range_at_its_few_k_points_eV": [0.21, 0.31], "on_the_dopant_percent": 27}], "energies_looked_at_eV": [-1.0, 6.5], "notes": ["The dopant's effect on the Fermi level's depth is uncertain, as another method's note shows.", "Its k-mesh is too coarse to give a wide band's mean level or filling, and may part one such band into several entries."]}, "r²SCAN, a meta-GGA": {"k_mesh": "4×4×4, shifted off Γ", "spin": "It was run without spin.", "outcome": "Each dopant gives 1 free electron to the host's conduction band, or 7.6×10²⁰ cm⁻³.", "undoped_gap_eV": 2.605, "conduction_edge": {"shift_eV": -0.093, "weight_kept_percent": 90, "on_the_dopant_percent": 2.8, "split_between": [{"shift_eV": -0.359, "weight_percent": 24}, {"shift_eV": 0.007, "weight_percent": 66}]}, "valence_edge": {"note": "It isn't well defined, since the dopant spreads its weight over levels that lie well apart.", "split_between": [{"shift_eV": -0.202, "weight_percent": 53}, {"shift_eV": 0.327, "weight_percent": 43}]}, "free_electrons": {"with_the_dopant": {"fermi_level_above_the_conduction_edge_eV": 0.301, "optical_mass_in_electron_masses": 0.426, "unscreened_plasma_energy_eV": 1.56}, "undoped_in_a_uniform_background": {"gap_change_eV": -0.006, "fermi_level_above_the_conduction_edge_eV": 0.29, "optical_mass_in_electron_masses": 0.419, "unscreened_plasma_energy_eV": 1.58}, "undoped_with_rigid_bands": {"fermi_level_above_the_conduction_edge_eV": 0.29, "optical_mass_in_electron_masses": 0.419, "optical_mass_by_axis": {"across c": 0.374, "along c": 0.554}, "unscreened_plasma_energy_eV": 1.58, "states_at_the_fermi_level_per_eV_cm3": 5.7e+21}, "rigid_bands'_change_with_spin_orbit_coupling": {"fermi_level's_depth_eV": 0.0, "optical_mass_percent": 0}}, "band_at_the_fermi_surface": {"slope_over_the_undoped_band's": 0.98, "at_each_pair_of_k_points": [0.99, 0.98], "with_only_the_seven_nearest_put_down_to_the_array": 0.98, "with_the_array's_own_slowing": 0.98, "weight_kept_percent": 95, "on_the_dopant_percent": 3.2, "mostly_in_its_shell": "p", "on_the_replaced_atom_when_undoped_percent": 0.3}, "scattering_potential_for_electrons_eV_ang3": 150.0, "impurity_bands_in_the_gap": [{"mean_eV": 0.19, "range_eV": [0.09, 0.33], "filled_percent": 100, "on_the_dopant_percent": 26, "on_its_neighbours_percent": 10, "can_hold_electrons": 2}], "dopant's_own_levels": [{"shell": "p", "lies": "in the valence band", "mean_eV": -0.02, "range_eV": [-0.31, 0.32], "filled_percent": 100, "on_the_dopant_percent": 29}], "energies_looked_at_eV": [-1.1, 6.0], "notes": ["The dopant's effect on the Fermi level's depth is uncertain. Against the uniform background it's +0.01 eV by the sampled k-points, but -0.04 eV by the two cells' own k-meshes, of a depth of 0.30 eV."]}, "TASK, a meta-GGA made for band gaps": {"k_mesh": "4×4×4, shifted off Γ", "spin": "It was run without spin.", "outcome": "Each dopant gives 1 free electron to the host's conduction band, or 7.6×10²⁰ cm⁻³.", "undoped_gap_eV": 2.955, "conduction_edge": {"shift_eV": -0.114, "weight_kept_percent": 91, "on_the_dopant_percent": 2.8, "split_between": [{"shift_eV": -0.43, "weight_percent": 25}, {"shift_eV": 0.004, "weight_percent": 72}]}, "valence_edge": {"note": "It isn't well defined, since the dopant spreads its weight over levels that lie well apart.", "split_between": [{"shift_eV": -0.205, "weight_percent": 55}, {"shift_eV": 0.375, "weight_percent": 41}]}, "free_electrons": {"with_the_dopant": {"fermi_level_above_the_conduction_edge_eV": 0.347, "optical_mass_in_electron_masses": 0.407, "unscreened_plasma_energy_eV": 1.6}, "undoped_in_a_uniform_background": {"gap_change_eV": -0.02, "fermi_level_above_the_conduction_edge_eV": 0.337, "optical_mass_in_electron_masses": 0.406, "unscreened_plasma_energy_eV": 1.6}, "undoped_with_rigid_bands": {"fermi_level_above_the_conduction_edge_eV": 0.336, "optical_mass_in_electron_masses": 0.406, "optical_mass_by_axis": {"across c": 0.372, "along c": 0.494}, "unscreened_plasma_energy_eV": 1.6, "states_at_the_fermi_level_per_eV_cm3": 5.2e+21}}, "band_at_the_fermi_surface": {"slope_over_the_undoped_band's": 1.0, "at_each_pair_of_k_points": [1.0, 0.99], "with_only_the_seven_nearest_put_down_to_the_array": 1.0, "with_the_array's_own_slowing": 1.0, "weight_kept_percent": 94, "on_the_dopant_percent": 3.2, "mostly_in_its_shell": "p", "on_the_replaced_atom_when_undoped_percent": 0.3}, "scattering_potential_for_electrons_eV_ang3": 180.0, "impurity_bands_in_the_gap": [{"mean_eV": 0.24, "range_eV": [0.13, 0.37], "filled_percent": 100, "on_the_dopant_percent": 27, "on_its_neighbours_percent": 10, "can_hold_electrons": 2}], "dopant's_own_levels": [{"shell": "p", "lies": "in the gap", "mean_eV": 0.04, "range_eV": [-0.29, 0.37], "filled_percent": 100, "on_the_dopant_percent": 29}], "energies_looked_at_eV": [-1.0, 6.3], "notes": ["The dopant's effect on the Fermi level's depth is uncertain. Against the uniform background it's +0.01 eV by the sampled k-points, but -0.06 eV by the two cells' own k-meshes, of a depth of 0.35 eV."]}, "LAK, a meta-GGA made for gaps and bonding": {"k_mesh": "4×4×4, shifted off Γ", "spin": "It was run without spin.", "outcome": "Each dopant gives 1 free electron to the host's conduction band, or 7.6×10²⁰ cm⁻³.", "undoped_gap_eV": 3.008, "conduction_edge": {"shift_eV": -0.121, "weight_kept_percent": 88, "on_the_dopant_percent": 2.9, "split_between": [{"shift_eV": -0.465, "weight_percent": 23}, {"shift_eV": -0.102, "weight_percent": 8}, {"shift_eV": 0.0, "weight_percent": 65}]}, "valence_edge": {"note": "It isn't well defined, since the dopant spreads its weight over levels that lie well apart.", "split_between": [{"shift_eV": -0.2, "weight_percent": 56}, {"shift_eV": 0.372, "weight_percent": 40}]}, "free_electrons": {"with_the_dopant": {"fermi_level_above_the_conduction_edge_eV": 0.293, "optical_mass_in_electron_masses": 0.452, "unscreened_plasma_energy_eV": 1.52}, "undoped_in_a_uniform_background": {"gap_change_eV": -0.019, "fermi_level_above_the_conduction_edge_eV": 0.285, "optical_mass_in_electron_masses": 0.43, "unscreened_plasma_energy_eV": 1.56}, "undoped_with_rigid_bands": {"fermi_level_above_the_conduction_edge_eV": 0.284, "optical_mass_in_electron_masses": 0.432, "optical_mass_by_axis": {"across c": 0.387, "along c": 0.563}, "unscreened_plasma_energy_eV": 1.55, "states_at_the_fermi_level_per_eV_cm3": 5.8e+21}}, "band_at_the_fermi_surface": {"slope_over_the_undoped_band's": 0.96, "at_each_pair_of_k_points": [0.96, 0.96], "with_only_the_seven_nearest_put_down_to_the_array": 0.96, "with_the_array's_own_slowing": 0.96, "weight_kept_percent": 93, "on_the_dopant_percent": 3.3, "mostly_in_its_shell": "p", "on_the_replaced_atom_when_undoped_percent": 0.3}, "impurity_bands_in_the_gap": [{"mean_eV": 0.24, "range_eV": [0.14, 0.37], "filled_percent": 100, "on_the_dopant_percent": 27, "on_its_neighbours_percent": 11, "can_hold_electrons": 2}], "dopant's_own_levels": [{"shell": "p", "lies": "in the gap", "mean_eV": 0.04, "range_eV": [-0.26, 0.36], "filled_percent": 100, "on_the_dopant_percent": 29}], "energies_looked_at_eV": [-1.1, 6.4], "notes": ["The dopant's effect on the Fermi level's depth is uncertain. Against the uniform background it's +0.01 eV by the sampled k-points, but -0.09 eV by the two cells' own k-meshes, of a depth of 0.29 eV."]}, "agreement": "The methods agree on the number of free carriers. Against the rigid bands', the optical mass changes by no more than 8% in HSE06, r²SCAN, TASK and LAK."}, "run_times": ["PBEsol relaxation of a doped cell in VASP, 12 runs (72 atoms): 171 to 414 s each on 8 vCPUs (AMD EPYC, Intel Xeon).", "r²SCAN relaxation of a doped cell in VASP, 5 runs (72 to 128 atoms): 663 to 2,438 s each on 32 vCPUs (AMD EPYC, Intel Xeon).", "r²SCAN bands of the doped cell in VASP (128 atoms): 1,007 s on 32 vCPUs (AMD EPYC).", "r²SCAN stress of the doped cell in VASP (128 atoms): 1,246 s on 32 vCPUs (AMD EPYC).", "r²SCAN stress of the undoped cell in VASP (128 atoms): 677 s on 32 vCPUs (AMD EPYC).", "r²SCAN bands of the undoped cell in VASP (128 atoms): 882 s on 32 vCPUs (AMD EPYC).", "r²SCAN bands of the undoped cell with carriers in a uniform background in VASP (128 atoms): 900 s on 32 vCPUs (AMD EPYC).", "TASK bands of the doped cell in VASP (128 atoms): 1,406 s on 32 vCPUs (AMD EPYC).", "TASK bands of the undoped cell in VASP (128 atoms): 765 s on 32 vCPUs (AMD EPYC).", "TASK bands of the undoped cell with carriers in a uniform background in VASP (128 atoms): 817 s on 32 vCPUs (AMD EPYC).", "LAK bands of the doped cell in VASP (128 atoms): 894 s on 32 vCPUs (Intel Xeon).", "LAK bands of the undoped cell in VASP (128 atoms): 744 s on 32 vCPUs (Intel Xeon).", "LAK bands of the undoped cell with carriers in a uniform background in VASP (128 atoms): 855 s on 32 vCPUs (AMD EPYC).", "HSE06 bands of the doped cell in VASP (128 atoms): 9,035 s on 32 vCPUs (AMD EPYC).", "HSE06 bands of the undoped cell in VASP (128 atoms): 5,577 s on 32 vCPUs (AMD EPYC).", "HSE06 bands of the undoped cell with carriers in a uniform background in VASP (128 atoms): 6,717 s on 32 vCPUs (AMD EPYC)."]}